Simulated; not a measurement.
{"formula": "AgCu2TeS", "space_group": "P2_1/m", "property": "Bader charges", "method": {"name": "r²SCAN, with Bader's analysis of the density", "program": "our DFT code", "known_error": "In our tests on over 100 crystals, our DFT code's and VASP's mean charges of an element differed by 0.01 e in the median, and by about 0.3 e at most, in perchlorates, where our DFT code's match a calculation with all the electrons."}, "notes": ["Sites are numbered by element in the order of the structure's list, and are given only where an element's atoms differ by 0.05 e or more.", "A Bader charge is not an oxidation state: in a salt it's usually smaller, and in an alloy it also counts how the atoms share the space.", "Our own script averages the atoms' charges, and gives any maximum of the density on a bond between two like atoms of a non-metal or metalloid to those atoms.", "Electrons between the atoms, as in an electride, count as an atom's unless the density has a maximum there.", "The values leave out spin–orbit coupling."], "values": {"mean_charges_e": {"Ag": 0.34, "Cu": 0.38, "Te": -0.27, "S": -0.82}, "charges_of_unlike_sites_e": {"Cu1": 0.44, "Cu2": 0.31}, "mean_basin_volumes_Å3": {"Ag": 18.6, "Cu": 12.6, "Te": 30.7, "S": 21.2}}, "structure": {"cell": {"a": 6.098, "b": 3.982, "c": 7.896, "beta": 91.88}, "sites": [["Ag", "2e", 0.1434, 0.25, 0.3661], ["Cu", "2e", 0.4934, 0.25, 0.6232], ["Cu", "2e", 0.5001, 0.25, 0.1427], ["Te", "2e", 0.7765, 0.25, 0.8975], ["S", "2e", 0.7246, 0.25, 0.3821]], "relaxed_in": "r²SCAN", "starting_structure": "a calculated one from the Alexandria database"}, "ground_state": {"method": "r²SCAN", "program": "our DFT code", "energy_above_hull_meV_per_atom": 65, "magnetic_order": "none"}, "run_times": {"this_property": ["Our DFT code, r²SCAN single point with Bader charges (10 atoms, 448 k-points): 17 s on 16 vCPUs (AMD EPYC)."]}}